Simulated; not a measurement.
{"material": "amorphous As₃₁Sb₃₁Se₃₈", "family": "infrared chalcogenide glasses", "design": {"base": "Se", "second": "As", "second_percent": 31, "third": "Sb", "third_percent": 31, "fourth": null, "fourth_percent": 0}, "nominal_atomic_percent": {"As": 31.0, "Sb": 31.0, "Se": 38.0}, "method": "One cell of this glass, which learned potentials quenched from the melt and DFT then relaxed. One cell's values scatter about the glass's. The melts were cooled under a load, which was chosen to bring six trial glasses near their measured densities. So fast a quench leaves more disorder than a real glass has, and the composition may really crystallise or unmix. VASP then calculated the cells in r²SCAN+rVV10 at one k-point, without spin. A cell counts as relaxed if no force is over 0.15 eV/Å. A learned potential proposes how the ions follow a strain or a field, and directions in which it slides are pinned. That can leave one cell's modulus a fifth too high. The moduli are Voigt's averages, an upper bound. Neighbours are counted within 0.4 Å of the sum of their covalent radii but not across four-membered rings, and their means are over the atoms. The mean bond length averages each kind of bond's median. The formation energy is from the elements' crystals and molecules, whose runs had their own cutoff and k-meshes, with no correction. The electrons' responses are plain r²SCAN's. The spectrum is of independent electrons on a finer mesh, with the empty bands raised by HSE06's shift. Tauc's line is fitted where α is 100,000 to 400,000 per cm. The index is at 1550 nm, from that spectrum alone. The index leaves out the defects' absorption, below the Tauc gap or under 0.25 eV in r²SCAN. A nearly gapless cell's index can be a fifth from the others'.", "check_against_measurements": {"summary": "Against measurements on chalcogenide films and glasses, this method's mean error, and its root-mean-square error in a change, were: density 3% low and 4% (32 cases, and 1 with no value); Young's modulus 14% low and 20% (32 cases); index 7% high and 11% (18 cases); dielectric constant κ 4% high and 24% (8 cases, and 2 with no value); Tauc gap 22% low and 29% (27 cases). Over amorphous materials of all sorts, they were 1% high and 2% for 50 bond lengths, and 1% high and 13% for 53 coordination numbers. Between like materials the Tauc gap did no better than predicting no change. There were too few cases to judge dielectric constant κ. No formation energy or thermal conductivity was compared.", "properties": {"density": {"bar": "met", "least_change_taken_as_resolved": "10%"}, "Young's modulus": {"bar": "missed, with an error in a change of 20%, against a bar of 13% and 44% for predicting no change", "least_change_taken_as_resolved": "22%"}, "refractive index": {"bar": "missed, with an error in a change of 11%, against a bar of 3.5% and 22% for predicting no change", "least_change_taken_as_resolved": "13%"}, "mean bond length": {"bar": "missed, with an error in a change of 2.7% among films, against a bar of 2% and 22% for predicting no change", "least_change_taken_as_resolved": "4%"}, "mean coordination number": {"bar": "missed, with an error in a change of 13% (15% among films), against a bar of 10% and 69% for predicting no change", "least_change_taken_as_resolved": "17%"}}, "failed": {"Tauc gap, between like materials": "an error in a change of 29%, against a bar of 9% and 24% for predicting no change"}}, "atoms_in_the_cell": {"As": 31, "Sb": 31, "Se": 38}, "density_g_per_cm3": 5.159, "youngs_modulus_gpa": 19.378, "mean_coordination": 2.66, "mean_bond_length_angstrom": 2.601, "formation_energy_ev_per_atom": -0.044, "bulk_modulus_gpa": 17.859, "shear_modulus_gpa": 7.345, "failures": [], "structure_from_the_learned_potential": {"cubic_cell_side_angstrom": 14.231, "positions_angstrom": {"As": [[4.597, 13.834, 2.693], [4.098, 10.405, 3.282], [9.635, 9.199, 11.718], [9.211, 7.672, 13.597], [5.623, 12.552, 5.69], [10.783, 5.083, 7.104], [10.812, 8.924, 0.933], [8.113, 13.453, 8.346], [9.794, 11.382, 12.942], [8.453, 2.766, 8.5], [3.682, 11.054, 5.618], [6.773, 1.161, 7.698], [4.114, 0.192, 5.046], [9.769, 2.152, 5.373], [7.508, 1.046, 5.312], [2.811, 1.921, 10.936], [12.221, 7.985, 12.261], [2.745, 12.236, 2.297], [6.1, 11.936, 3.308], [8.653, 4.086, 6.43], [13.426, 9.031, 8.768], [11.926, 4.885, 4.934], [2.932, 13.614, 7.996], [1.671, 8.502, 5.55], [2.874, 6.269, 12.933], [11.112, 9.933, 8.494], [9.339, 10.901, 1.092], [10.381, 1.454, 7.671], [11.228, 10.086, 6.004], [9.1, 2.576, 0.15], [2.079, 6.238, 4.693]], "Sb": [[9.464, 7.438, 7.51], [4.856, 4.699, 11.818], [6.387, 5.042, 1.345], [5.969, 11.92, 8.766], [1.884, 1.801, 8.431], [11.902, 13.289, 6.821], [0.49, 1.068, 11.889], [8.738, 3.273, 11.674], [12.999, 9.917, 2.5], [1.202, 6.508, 2.151], [8.455, 8.976, 3.925], [7.316, 9.393, 0.159], [7.096, 8.896, 10.663], [7.726, 0.805, 1.714], [4.627, 13.913, 13.875], [14.001, 3.77, 6.33], [4.149, 13.841, 10.995], [0.897, 12.28, 9.143], [4.237, 3.7, 5.859], [12.323, 4.148, 13.114], [0.056, 7.071, 7.086], [8.203, 13.746, 11.047], [2.699, 3.22, 0.476], [1.802, 13.108, 5.608], [12.455, 11.979, 12.947], [0.366, 1.196, 2.846], [12.204, 3.234, 8.59], [1.809, 8.407, 10.563], [4.991, 6.357, 9.382], [11.427, 1.238, 0.566], [3.922, 8.697, 6.963]], "Se": [[13.834, 0.637, 9.043], [13.775, 9.809, 12.425], [2.231, 3.014, 3.054], [3.066, 10.125, 9.012], [6.527, 8.206, 2.361], [3.585, 6.507, 1.015], [12.793, 7.097, 10.058], [13.268, 6.446, 13.889], [5.206, 3.988, 8.273], [7.214, 13.236, 14.176], [12.903, 7.096, 4.844], [8.222, 6.394, 9.456], [6.185, 11.362, 11.344], [11.509, 12.192, 9.177], [2.313, 6.197, 9.279], [6.377, 1.335, 11.142], [1.787, 0.813, 0.087], [1.722, 12.398, 11.544], [6.811, 5.883, 13.107], [10.303, 1.236, 11.277], [9.911, 12.04, 5.637], [7.373, 9.756, 8.229], [8.966, 4.338, 1.696], [10.631, 5.079, 11.405], [13.386, 11.188, 5.815], [14.061, 1.269, 5.429], [10.095, 14.122, 2.349], [12.779, 2.887, 2.108], [13.109, 12.169, 1.251], [7.826, 7.023, 5.484], [3.792, 8.37, 12.236], [4.492, 6.049, 4.718], [3.636, 11.552, 0.166], [0.199, 3.713, 11.72], [6.35, 3.014, 4.45], [10.246, 7.507, 2.765], [1.068, 9.092, 1.685], [5.295, 2.737, 0.497]]}}, "structure_relaxed_by_dft": {"cubic_cell_side_angstrom": 14.307, "positions_angstrom": {"As": [[4.744, 13.757, 2.762], [4.192, 10.38, 3.391], [10.026, 9.584, 11.468], [8.744, 7.975, 12.808], [5.579, 12.697, 5.847], [10.949, 5.445, 7.151], [11.298, 8.968, 0.565], [8.314, 13.577, 8.617], [10.013, 11.638, 12.893], [8.662, 2.893, 8.808], [3.679, 11.107, 5.699], [6.912, 1.259, 8.114], [4.053, 0.225, 5.021], [9.808, 2.346, 5.734], [7.582, 1.123, 5.722], [2.762, 1.816, 11.052], [12.265, 7.941, 12.223], [2.869, 12.176, 2.293], [6.227, 11.875, 3.543], [8.75, 4.336, 6.806], [13.61, 9.025, 8.746], [11.863, 4.781, 4.931], [2.842, 13.693, 8.006], [1.537, 8.612, 5.464], [2.933, 6.392, 13.008], [11.283, 9.784, 8.439], [9.698, 10.855, 0.896], [10.598, 1.612, 7.989], [11.419, 10.004, 5.94], [9.056, 2.594, 0.306], [2.056, 6.315, 4.678]], "Sb": [[8.853, 8.253, 7.103], [4.783, 4.565, 12.141], [6.263, 4.964, 1.596], [6.131, 12.051, 8.895], [1.688, 1.719, 8.585], [11.705, 13.23, 6.808], [0.45, 0.995, 12.099], [8.76, 3.337, 11.65], [13.001, 10.042, 2.356], [1.116, 6.615, 2.136], [8.914, 8.657, 3.403], [7.392, 9.792, 14.265], [7.543, 8.888, 10.596], [7.702, 0.831, 1.853], [4.698, 13.972, 13.954], [14.002, 3.681, 6.205], [4.165, 13.814, 11.101], [0.828, 12.356, 9.196], [4.289, 3.802, 6.029], [12.296, 4.207, 13.207], [14.22, 7.13, 6.918], [8.23, 13.89, 11.352], [2.548, 3.195, 0.692], [1.797, 13.14, 5.638], [12.671, 12.102, 12.878], [0.203, 1.063, 2.923], [12.297, 3.602, 8.605], [2.006, 8.521, 10.728], [5.08, 6.285, 9.726], [11.204, 0.98, 0.782], [3.728, 8.728, 7.058]], "Se": [[13.785, 0.473, 9.265], [13.82, 9.836, 12.359], [1.971, 2.949, 3.258], [3.114, 10.279, 9.081], [6.766, 8.307, 2.04], [3.534, 6.567, 1.042], [13.205, 7.058, 10.069], [13.499, 6.444, 13.807], [5.245, 3.974, 8.465], [7.264, 13.306, 0.049], [12.883, 6.993, 4.634], [8.595, 6.735, 9.143], [6.413, 11.38, 11.405], [11.514, 12.052, 9.179], [2.483, 6.385, 9.247], [6.378, 1.436, 11.386], [1.803, 0.76, 0.214], [1.824, 12.376, 11.596], [6.767, 5.669, 13.43], [10.397, 1.341, 11.515], [9.797, 11.76, 5.768], [6.747, 9.869, 7.377], [8.758, 4.124, 2.119], [10.698, 5.191, 11.404], [13.407, 11.45, 5.811], [13.813, 1.162, 5.493], [9.955, 14.184, 2.774], [12.693, 2.706, 2.071], [13.25, 12.333, 1.117], [8.1, 6.792, 5.026], [4.156, 8.342, 12.227], [4.487, 6.132, 4.814], [3.743, 11.555, 0.141], [0.158, 3.606, 11.895], [6.418, 3.037, 4.713], [10.51, 7.184, 1.961], [1.053, 9.164, 1.6], [5.118, 2.68, 0.831]]}}, "run_times": ["melt and quench on a learned NEP in LAMMPS, and an anneal on PET-MAD-S 1.6, 6 runs (100 atoms): 667 to 708 s each on 4 vCPUs (Intel Xeon).", "r²SCAN+rVV10 relaxation in VASP, 6 runs (100 atoms): 598 to 1,773 s each on 16 vCPUs (AMD EPYC).", "r²SCAN response to a field in VASP, with no result: 9,590 s on 16 vCPUs (AMD EPYC).", "r²SCAN+rVV10 elastic constants in VASP, 6 runs (100 atoms): 840 to 1,458 s each on 16 vCPUs (AMD EPYC).", "HSE06 levels in VASP, 4 runs (100 atoms): 157 to 395 s each on 16 vCPUs (AMD EPYC).", "r²SCAN optical spectrum in VASP, 4 runs (100 atoms): 413 to 836 s each on 16 vCPUs (AMD EPYC, Intel Xeon).", "r²SCAN response to a field in VASP, 3 runs (100 atoms): 1,867 to 5,584 s each on 16 vCPUs (AMD EPYC, Intel Xeon).", "r²SCAN+rVV10 force constants in VASP, 3 runs (100 atoms): 607 to 735 s each on 16 vCPUs (AMD EPYC)."]}